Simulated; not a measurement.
{"formula": "ZnGeF6", "space_group": "Fm-3m", "property": "lattice thermal conductivity", "of": {"temperature_K": 300}, "method": {"name": "harmonic phonons by finite displacements in r²SCAN", "program": "Our DFT code for the forces and phonopy 4.13 for the interpolation, with our own scripts for the force constants and sums", "known_error": "In our tests of r²SCAN, 11 of 136 crystals with a measured structure had an imaginary mode, and in 7 crystals whose lowest mode was at 20i to 73i cm⁻¹, VASP's lay within 9 cm⁻¹ of it."}, "notes": ["The remaining notes are on the crystal's structure and ground state.", "The gap of a halide in r²SCAN is typically 25 to 35% too narrow, by our tests."], "caution": "Some of these results are doubtful; see the notes after them.", "structure": {"cell": {"a": 7.608}, "sites": [["Zn", "4a", 0, 0, 0], ["Ge", "4b", 0.5, 0.5, 0.5], ["F", "24e", 0.2639, 0, 0]], "relaxed_in": "r²SCAN", "starting_structure": "a calculated one from the Open Quantum Materials Database"}, "values": {"conductivity_W_per_m_K": null}, "ground_state": {"method": "r²SCAN", "program": "our DFT code", "energy_above_hull_meV_per_atom": 28, "magnetic_order": "none"}, "notes_on_the_results": {"notes": ["No conductivity was calculated, since the Boltzmann equation needs every phonon to be real.", "There are imaginary modes at 5 of the 8 wavevectors that were calculated. The lowest calculated mode is 72i cm⁻¹ at Γ. It has 100% of its kinetic energy on F. F moves furthest. So the crystal would distort at 0 K, unless zero-point motion prevents it. Heat can make such a structure stable, which harmonic phonons can't show.", "The remaining notes are on the crystal's structure and ground state.", "The crystal lies 28 meV per atom above another structure of this formula, one built by analogy with a form of ZnSnF₆, in space group R-3."]}, "run_times": {"this_property": ["Our DFT code, r²SCAN single point, 5 runs (8 atoms, 256 k-points): 7 to 18 s each on 4 vCPUs (AMD EPYC), summing to 76 s.", "Our DFT code, r²SCAN single point, 27 runs: from 9 s (16 atoms, 128 k-points) to 23 s (32 atoms, 64 k-points) on 16 vCPUs (AMD EPYC), summing to 8.1 min.", "Our DFT code, r²SCAN DFPT permittivity and Born charges with their ground state (8 atoms, 5×5×5 k-mesh, further k-points of its own for the field's response): 11 s on 4 vCPUs (AMD EPYC).", "phonopy, phonon spectrum and thermal properties from given force constants (8 atoms): 2 s on 4 vCPUs (AMD EPYC).", "phonopy, phonon density of states from given force constants (8 atoms): 3 s on 4 vCPUs (AMD EPYC).", "Together these used 2.3 vCPU-hours."]}}